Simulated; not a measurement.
{"formula": "Ga4SnS7", "space_group": "Pc", "property": "Seebeck coefficient against doping and temperature", "of": {"carriers": "electrons"}, "method": {"name": "Boltzmann equation at a constant relaxation time, on HSE06's bands with spin–orbit coupling, as our own script fitted them to its levels and r²SCAN's", "program": "The DFT code and BoltzTraP2 26.3.1", "known_error": "In our only tests with gaps over 1 eV in r²SCAN, on three oxides and TiCoSb, whose gaps reach 2.2 eV, it fell short of all 14 measured coefficients, typically by a third. Our checks add no k-points between the lines that a note describes, so a value can occasionally be off by several times what they show, above all where many bands cross near an edge, as in a supercell."}, "notes": ["Each mass is that of one parabolic band with as many electrons and the same conductivity or Seebeck coefficient.", "The values without an axis are for grains of all orientations side by side. In so low a symmetry the axes are the conductivity's principal ones, which are found anew at each doping and temperature.", "While one sign of carrier conducts, the coefficient depends on how the relaxation time changes with energy, and not on its length. The second set of values has scattering in proportion to the density of states, which in doped crystals missed measurements by more, nearly always falling short, and sometimes had the wrong sign.", "The highest power factor is sought among the dopings of 10¹⁷ to 10²¹ per cm³ that give the coefficient the carriers' own sign, and leave the Fermi level within 0.5 eV of the gap.", "Doping only moves the Fermi level in the static crystal's bands, which is crude at 10²¹ per cm³. Phonon drag and polarons are left out, and whether the crystal can be so doped or so heated isn't calculated.", "The remaining notes are on the crystal's structure and ground state.", "The gap in r²SCAN is typically 20 to 30% too narrow, by our tests."], "values": {"net_doping_per_cm3": [1e+18, 1e+19, 1e+20, 1e+21], "seebeck_coefficient_microvolt_per_K": {"300 K": [-424, -233, -84, -37], "600 K": [-536, -341, -171, -70], "900 K": [-618, -421, -237, -100]}, "seebeck_coefficient_with_scattering_by_density_of_states_microvolt_per_K": {"300 K": [-371, -183, -26, 3], "600 K": [-457, -261, -78, null], "900 K": [-520, -323, -133, null]}, "seebeck_coefficient_by_axis_microvolt_per_K": {"best conducting": {"300 K": [-426, -236, -95, null], "600 K": [-550, -356, -188, null], "900 K": [-633, -436, -252, null]}, "second": {"300 K": [-421, -229, -65, null], "600 K": [-508, -312, null, null], "900 K": [-578, -381, null, null]}, "third": {"300 K": [-424, -231, null, null], "600 K": [null, null, null, null], "900 K": [null, null, null, null]}}, "conductivity_over_relaxation_time_1e18_per_ohm_m_s": {"300 K": [0.067, 0.66, 6.0, null], "600 K": [0.056, 0.56, 4.9, null], "900 K": [0.041, 0.41, null, null]}, "conductivity_over_relaxation_time_by_axis_1e18_per_ohm_m_s": {"best conducting": {"300 K": [0.11, 1.1, 11, null], "600 K": [0.1, 0.99, 9.2, null], "900 K": [0.079, 0.78, 7.3, null]}, "second": {"300 K": [0.078, 0.77, 6.5, null], "600 K": [0.059, 0.57, 4.6, null], "900 K": [0.037, 0.36, null, null]}, "third": {"300 K": [0.012, 0.12, null, null], "600 K": [null, null, null, null], "900 K": [null, null, null, null]}}, "fermi_level_above_the_conduction_band_bottom_eV": {"300 K": [-0.06, 0.01, 0.12, 0.31], "600 K": [-0.19, -0.07, 0.08, 0.29], "900 K": [-0.36, -0.18, 0.02, 0.26]}, "conductivity_mass_in_electron_masses": {"300 K": [0.42, 0.42, 0.47, null], "600 K": [0.5, 0.51, 0.58, null], "900 K": [0.68, 0.69, null, null]}, "seebeck_mass_in_electron_masses": {"300 K": [0.58, 0.59, 0.64, 1.3], "600 K": [0.69, 0.7, 0.8, 1.2], "900 K": [0.87, 0.88, 0.94, 1.2]}, "highest_power_factor_over_relaxation_time_1e10_W_per_m_K2_s": {"300 K": null, "600 K": null, "900 K": null}, "doping_at_that_power_factor_per_cm3": {"300 K": null, "600 K": null, "900 K": null}, "seebeck_coefficient_at_that_power_factor_microvolt_per_K": {"300 K": null, "600 K": null, "900 K": null}, "with_a_coefficient_of_at_least_100_microvolt_per_K": {"highest_power_factor_over_relaxation_time_1e10_W_per_m_K2_s": {"300 K": null}, "doping_at_that_power_factor_per_cm3": {"300 K": null}, "seebeck_coefficient_at_that_power_factor_microvolt_per_K": {"300 K": null}}, "gap_of_these_bands_eV": 3.24}, "structure": {"cell": {"a": 7.31, "b": 6.42, "c": 12.515, "beta": 106.36}, "sites": [["Ga", "2a", 0, 0.0605, 0], ["Ga", "2a", 0.2491, 0.4251, 0.508], ["Ga", "2a", 0.3703, 0.2469, 0.2424], ["Ga", "2a", 0.5044, 0.0726, 0.0022], ["Sn", "2a", 0.8489, 0.3677, 0.1984], ["S", "2a", 0.0916, 0.0642, 0.1915], ["S", "2a", 0.2163, 0.2435, 0.9294], ["S", "2a", 0.3629, 0.4198, 0.6924], ["S", "2a", 0.4771, 0.2628, 0.4367], ["S", "2a", 0.6029, 0.0608, 0.1935], ["S", "2a", 0.7325, 0.2586, 0.9565], ["S", "2a", 0.9626, 0.2702, 0.4358]], "relaxed_in": "r²SCAN", "starting_structure": "a measured one from the Crystallography Open Database"}, "ground_state": {"method": "r²SCAN", "program": "dft", "energy_above_hull_meV_per_atom": 0, "magnetic_order": "none"}, "notes_on_the_results": {"notes": ["The bands are r²SCAN's, corrected by a fit to HSE06's own levels at 34 k-points. Near the edges the fit misses a point that is left out of it by about 6 meV, on average.", "The bands have a gap of 3.24 eV, against a gap of 2.69 eV in r²SCAN with spin–orbit coupling.", "The sums count the calculated bands' states within 1.2 eV of the band edges, with BoltzTraP2's limit on the Fermi function's argument (fd._FD_XMAX) set to 60. For the second set, our script finds the mean squared velocity at each energy in bins of 0.005 meV, on up to eight randomly shifted k-meshes.", "BoltzTraP2 interpolated the bands from 1,190 k-points that symmetry leaves distinct, and misses further points near the edges by about 2 meV. The crystal's lattice planes lie up to 12.0 Å apart, so each k-point near a band edge was put on a line of 16 across the zone, at right angles to those planes. As a check, the sums were repeated with lines of half as many, and with a Fourier series that is smoother from one line to the next, each time with other random shifts. That changes the given tables of Seebeck coefficients and conductivities by 5% or less, with a coefficient's size taken as at least 86 μV/K and at most 500. Any that it changes by over 5%, or doesn't give, is null, as is an axis's coefficient wherever its conductivity is. So is any mass or power factor that rests on one, or itself changes by over 10%, or whose best doping isn't settled."]}, "run_times": {"this_property": ["r²SCAN+SOC single point with band energies, 7 runs (24 atoms, 24 k-points): from 28 s (bands at 4 k-points) to 1.7 min (bands at 57 k-points) on 16 vCPUs, summing to 7.9 min.", "Gaussian-process model of a hybrid's correction to the bands, 3 runs: 2 s each on 4 vCPUs (AMD EPYC), summing to 6 s.", "HSE06+SOC single point with band energies, 5 runs (24 atoms, 9 k-points, bands at 6 k-points, light settings): 2.1 to 2.8 min each on 32 vCPUs (AMD EPYC), summing to 12 min.", "r²SCAN+SOC single point with band energies, 16 runs (24 atoms, 24 k-points): from 1.9 min (bands at 65 k-points) to 5.9 min (bands at 64 k-points) on 16 vCPUs (Intel Xeon), summing to 61 min.", "BoltzTraP2, band interpolation and Boltzmann transport, 3 runs (24 atoms, 38 bands): from 28 s (598 irreducible k-points) to 41 s (1,190 irreducible k-points) on 4 vCPUs (Intel Xeon), summing to 1.8 min.", "Together these used 25 vCPU-hours."]}}